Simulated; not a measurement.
{"formula": "Ca(SCN)2", "space_group": "C2/c", "property": "point defect", "of": {"defect": "Cl on S's site"}, "method": {"name": "HSE06 supercell at one k-point, with the atoms held where r²SCAN left them after a search in PBEsol, and corrected for its size", "program": "VASP 6.6.1, with our DFT code for the band gap and the permittivities, and pydefect 0.10.1 for the correction"}, "notes": ["Charges from +1 to −1 were calculated, in a supercell of 56 atoms whose images lie 10.1 Å apart. There, at one mean-value k-point, away from Γ, VASP relaxed twelve defect structures with PBEsol, and then, with r²SCAN, the best at each charge that the defect held. A relaxation stops, often at its first step in the second functional, once it is predicted to gain under 4 meV more in the first or 8 meV in the second, and that gain is counted. One that runs out of steps may have up to 50 meV left. The size correction (after Kumagai and Oba) uses a static permittivity of 5.7 to 8.6 by axis.", "Only the nearest neighbours are listed, so longer bonds may be left out.", "The remaining notes are on the crystal's structure and ground state.", "The gap in r²SCAN is typically 20 to 30% too narrow, by our tests."], "caution": "Some of these results are doubtful; see the notes after them.", "structure": {"cell": {"a": 9.754, "b": 6.404, "c": 7.761, "beta": 90.29}, "sites": [["Ca", "4e", 0, 0.0883, 0.25], ["C", "8f", 0.1162, 0.3599, 0.8979], ["N", "8f", 0.0566, 0.2128, 0.95], ["S", "8f", 0.2006, 0.4426, 0.3233]], "relaxed_in": "r²SCAN", "starting_structure": "a measured one from the Crystallography Open Database"}, "values": {"host_band_gap_eV": 4.6, "stable_charges": [1, -1], "transition_levels": [{"charges": "+1/-1", "above_valence_band_eV": 1.59, "below_conduction_band_eV": 3.01}]}, "ground_state": {"method": "r²SCAN", "program": "our DFT code", "energy_above_hull_meV_per_atom": 193, "magnetic_order": "none"}, "notes_on_the_results": {"notes": ["VASP then ran HSE06 on four of the defect's structures and on the perfect cell, with the atoms held. Those are the states that were stable in r²SCAN or might become so, and the hybrid hasn't tested any other charge. The valence-band top is the perfect cell's highest level, moved by r²SCAN's step from its k-point to the true top, and the gap of 4.6 eV is HSE06's by our DFT code.", "As the Fermi level rises through the gap, the defect's charge goes from +1 to −1. (+1/−1) lies 1.59 eV above the valence-band top and 3.01 eV below the conduction-band bottom. It takes more than one electron at once (negative U), and there the charge 0 lies 0.51 eV higher.", "Counting from the valence-band top, the study from r²SCAN's energies, in the same gap, has (+1/−1) at 1.49 eV.", "At a charge of +1, it has 1 C at 1.60 Å, where S had 1 C at 1.62 Å, and lies 0.3 Å off the site. At a charge of −1, it has 2 Ca at 2.69 Å, 2 C at 3.06 to 3.16 Å and 2 N at 3.14 to 3.26 Å, where S had 2 C at 1.62 to 3.15 Å and 2 N at 2.80 to 3.34 Å, and lies 0.3 Å off the site, and one C atom has moved 1.3 Å away from the defect's site.", "At a charge of −1, HSE06 leaves a force of 0.8 eV/Å, net of any in the perfect cell, on an atom, so that state might gain up to some tenths of an eV by relaxing.", "HSE06 often makes so wide a gap too narrow, by a few tenths of an eV or, in the widest, by over 2 eV, so levels may lie further from one edge or both than is given, and one just inside the true gap may be missed."], "on_the_method": {"known_error": "Twenty donors' levels were 0.13 eV from measured ones on average, but the eight deeper than 0.1 eV were 0.3 off and the worst 1.2."}}, "run_times": {"this_property": ["Our DFT code, r²SCAN single point (14 atoms, 48 k-points): 9 s on 4 vCPUs (Intel Xeon Platinum 8488C).", "Our DFT code, HSE06 single point with band energies (14 atoms, 24 k-points, bands at 7 k-points): 73 s on 16 vCPUs (AMD EPYC).", "Our DFT code, r²SCAN single point with band energies (14 atoms, 75 k-points, bands at 4 k-points): 12 s on 4 vCPUs (AMD EPYC).", "Our DFT code, r²SCAN DFPT Γ-point phonons, permittivity and Born charges with their ground state (14 atoms, 48 k-points, further k-points of its own for the field's response): 26 s on 16 vCPUs (AMD EPYC).", "pydefect, finite-size charge corrections, 20 runs: 2 to 4 s each on 4 vCPUs, summing to 61 s.", "Its runs, timed or not, include those on the perfect crystal, and the semilocal search for the defect's structures."]}}